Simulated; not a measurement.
{"series": "Core levels after adsorption of Zr(NEtMe)4 on hydroxylated SiO₂", "what_changes": "its form and face", "about": "These values are gathered from the members' own records, and the series may have further members that aren't given here. A pair of members is compared in the methods that have both. The methods disagree on it if two put it in opposite orders, each by more than any stated margin, and it's otherwise too close to tell if one is within that margin. Signs are counted likewise. A percentage is null where the mean size is within the margin. Agreement between methods doesn't show that they're right.", "quantities": [{"quantity": "Zr 3d5/2 binding energy from the clean face's vacuum level, in eV", "methods_and_checks": ["Plane-wave PAW DFT in VASP 6.6.1, as the difference of total energies with and without a core hole, corrected on a surface for the hole's periodic images. Each functional takes the same structure, which r²SCAN+rVV10 in our DFT code relaxed, mostly from a learned potential's proposal. Each element's binding energies are tied to one measured line, so the functionals' agreement on their size shows little, and it's their changes between members that test them. The runs have a frozen core, and on our test molecules r²SCAN's 2p shifts of Al, Si, P and S were on average 6 to 7% larger than all-electron PySCF's, by up to 0.6 eV, and some metals' were off by as large a share or more. A small shift whose initial- and final-state parts nearly cancel can be off by a larger one. A member with unlike atoms of an element gives the sort that its note names. Unless the quantity names an element, that atom can be of another element from one member to the next, as the one that binds comes first. Outside metals each face has its own zero, its vacuum level, so a change of binding energy between faces includes that of their potentials, and spectra wouldn't show it as it stands. Members can differ in their site and coverage, and their own records have the known errors."], "members": [{"member": "α-cristobalite SiO₂(101) with 4.9 single silanols per nm²", "note": "3d5/2 of Zr in Zr(NEtMe)4 (which has no bond to the surface), bonded to 4 N; its own record has a doubt; its sort is unchecked against measurements", "r²SCAN": 185.46, "HSE06": 185.46, "PBEsol": 185.14}, {"member": "amorphous SiO₂ with 4.1 OH per nm²", "note": "3d5/2 of Zr in Zr(NEtMe)4 (which has no bond to the surface), bonded to 4 N; its own record has a doubt; its sort is unchecked against measurements", "r²SCAN": 186.0, "HSE06": 186.02, "PBEsol": 185.69}], "agreement": {"margin": 0.1, "all methods": {"on_each_member's_sign": {"agree": 2, "disagree": 0}, "on_each_pair's_order": {"agree": 1, "disagree": 0}}, "HSE06 against r²SCAN": {"on_each_member's_sign": {"agree": 2, "disagree": 0}, "on_each_pair's_order": {"agree": 1, "disagree": 0}, "mean_difference": 0.01, "mean_absolute_difference_as_percent_of_the_mean_size": 0.0, "mean_absolute_difference_in_changes_between_members_as_percent_of_their_mean_size": 3.7}, "PBEsol against r²SCAN": {"on_each_member's_sign": {"agree": 2, "disagree": 0}, "on_each_pair's_order": {"agree": 1, "disagree": 0}, "mean_difference": -0.315, "mean_absolute_difference_as_percent_of_the_mean_size": 0.2, "mean_absolute_difference_in_changes_between_members_as_percent_of_their_mean_size": 1.9}}}, {"quantity": "shift from free Zr(NEtMe)4's Zr bonded to 4 N, in eV", "methods_and_checks": ["Plane-wave PAW DFT in VASP 6.6.1, as the difference of total energies with and without a core hole, corrected on a surface for the hole's periodic images. Each functional takes the same structure, which r²SCAN+rVV10 in our DFT code relaxed, mostly from a learned potential's proposal. Each element's binding energies are tied to one measured line, so the functionals' agreement on their size shows little, and it's their changes between members that test them. The runs have a frozen core, and on our test molecules r²SCAN's 2p shifts of Al, Si, P and S were on average 6 to 7% larger than all-electron PySCF's, by up to 0.6 eV, and some metals' were off by as large a share or more. A small shift whose initial- and final-state parts nearly cancel can be off by a larger one. A member with unlike atoms of an element gives the sort that its note names. Unless the quantity names an element, that atom can be of another element from one member to the next, as the one that binds comes first. Outside metals each face has its own zero, its vacuum level, so a change of binding energy between faces includes that of their potentials, and spectra wouldn't show it as it stands. Members can differ in their site and coverage, and their own records have the known errors."], "members": [{"member": "α-cristobalite SiO₂(101) with 4.9 single silanols per nm²", "note": "3d5/2 of Zr in Zr(NEtMe)4 (which has no bond to the surface), bonded to 4 N; counted from free Zr(NEtMe)4's Zr bonded to 4 N; its own record has a doubt; its sort is unchecked against measurements", "r²SCAN": 0.31, "HSE06": 0.3, "PBEsol": 0.28}, {"member": "amorphous SiO₂ with 4.1 OH per nm²", "note": "3d5/2 of Zr in Zr(NEtMe)4 (which has no bond to the surface), bonded to 4 N; counted from free Zr(NEtMe)4's Zr bonded to 4 N; its own record has a doubt; its sort is unchecked against measurements", "r²SCAN": 0.85, "HSE06": 0.87, "PBEsol": 0.82}], "agreement": {"margin": 0.1, "all methods": {"on_each_member's_sign": {"agree": 2, "disagree": 0}, "on_each_pair's_order": {"agree": 1, "disagree": 0}}, "HSE06 against r²SCAN": {"on_each_member's_sign": {"agree": 2, "disagree": 0}, "on_each_pair's_order": {"agree": 1, "disagree": 0}, "mean_difference": 0.005, "mean_absolute_difference_as_percent_of_the_mean_size": 2.6, "mean_absolute_difference_in_changes_between_members_as_percent_of_their_mean_size": 5.6}, "PBEsol against r²SCAN": {"on_each_member's_sign": {"agree": 2, "disagree": 0}, "on_each_pair's_order": {"agree": 1, "disagree": 0}, "mean_difference": -0.03, "mean_absolute_difference_as_percent_of_the_mean_size": 5.2, "mean_absolute_difference_in_changes_between_members_as_percent_of_their_mean_size": 0.0}}}, {"quantity": "N 1s binding energy from the clean face's vacuum level, in eV", "methods_and_checks": ["Plane-wave PAW DFT in VASP 6.6.1, as the difference of total energies with and without a core hole, corrected on a surface for the hole's periodic images. Each functional takes the same structure, which r²SCAN+rVV10 in our DFT code relaxed, mostly from a learned potential's proposal. Each element's binding energies are tied to one measured line, so the functionals' agreement on their size shows little, and it's their changes between members that test them. The runs have a frozen core, and on our test molecules r²SCAN's 2p shifts of Al, Si, P and S were on average 6 to 7% larger than all-electron PySCF's, by up to 0.6 eV, and some metals' were off by as large a share or more. A small shift whose initial- and final-state parts nearly cancel can be off by a larger one. A member with unlike atoms of an element gives the sort that its note names. Unless the quantity names an element, that atom can be of another element from one member to the next, as the one that binds comes first. Outside metals each face has its own zero, its vacuum level, so a change of binding energy between faces includes that of their potentials, and spectra wouldn't show it as it stands. Members can differ in their site and coverage, and their own records have the known errors."], "members": [{"member": "α-cristobalite SiO₂(101) with 4.9 single silanols per nm²", "note": "1s of N in Zr(NEtMe)4 (which has no bond to the surface), bonded to 2 C and Zr; its own record has a doubt; its sort is unchecked against measurements", "r²SCAN": 402.93, "HSE06": 402.98, "PBEsol": 403.08}, {"member": "amorphous SiO₂ with 4.1 OH per nm²", "note": "1s of N in Zr(NEtMe)4 (which has no bond to the surface), bonded to 2 C and Zr; its own record has a doubt; its sort is unchecked against measurements", "r²SCAN": 403.38, "HSE06": 403.44, "PBEsol": 403.53}], "agreement": {"margin": 0.1, "all methods": {"on_each_member's_sign": {"agree": 2, "disagree": 0}, "on_each_pair's_order": {"agree": 1, "disagree": 0}}, "HSE06 against r²SCAN": {"on_each_member's_sign": {"agree": 2, "disagree": 0}, "on_each_pair's_order": {"agree": 1, "disagree": 0}, "mean_difference": 0.055, "mean_absolute_difference_as_percent_of_the_mean_size": 0.0, "mean_absolute_difference_in_changes_between_members_as_percent_of_their_mean_size": 2.2}, "PBEsol against r²SCAN": {"on_each_member's_sign": {"agree": 2, "disagree": 0}, "on_each_pair's_order": {"agree": 1, "disagree": 0}, "mean_difference": 0.15, "mean_absolute_difference_as_percent_of_the_mean_size": 0.0, "mean_absolute_difference_in_changes_between_members_as_percent_of_their_mean_size": 0.0}}}, {"quantity": "shift from free Zr(NEtMe)4's N bonded to 2 C and Zr, in eV", "methods_and_checks": ["Plane-wave PAW DFT in VASP 6.6.1, as the difference of total energies with and without a core hole, corrected on a surface for the hole's periodic images. Each functional takes the same structure, which r²SCAN+rVV10 in our DFT code relaxed, mostly from a learned potential's proposal. Each element's binding energies are tied to one measured line, so the functionals' agreement on their size shows little, and it's their changes between members that test them. The runs have a frozen core, and on our test molecules r²SCAN's 2p shifts of Al, Si, P and S were on average 6 to 7% larger than all-electron PySCF's, by up to 0.6 eV, and some metals' were off by as large a share or more. A small shift whose initial- and final-state parts nearly cancel can be off by a larger one. A member with unlike atoms of an element gives the sort that its note names. Unless the quantity names an element, that atom can be of another element from one member to the next, as the one that binds comes first. Outside metals each face has its own zero, its vacuum level, so a change of binding energy between faces includes that of their potentials, and spectra wouldn't show it as it stands. Members can differ in their site and coverage, and their own records have the known errors."], "members": [{"member": "α-cristobalite SiO₂(101) with 4.9 single silanols per nm²", "note": "1s of N in Zr(NEtMe)4 (which has no bond to the surface), bonded to 2 C and Zr; counted from free Zr(NEtMe)4's N bonded to 2 C and Zr; its own record has a doubt; its sort is unchecked against measurements", "r²SCAN": 0.28, "HSE06": 0.3, "PBEsol": 0.25}, {"member": "amorphous SiO₂ with 4.1 OH per nm²", "note": "1s of N in Zr(NEtMe)4 (which has no bond to the surface), bonded to 2 C and Zr; counted from free Zr(NEtMe)4's N bonded to 2 C and Zr; its own record has a doubt; its sort is unchecked against measurements", "r²SCAN": 0.73, "HSE06": 0.77, "PBEsol": 0.7}], "agreement": {"margin": 0.1, "all methods": {"on_each_member's_sign": {"agree": 2, "disagree": 0}, "on_each_pair's_order": {"agree": 1, "disagree": 0}}, "HSE06 against r²SCAN": {"on_each_member's_sign": {"agree": 2, "disagree": 0}, "on_each_pair's_order": {"agree": 1, "disagree": 0}, "mean_difference": 0.03, "mean_absolute_difference_as_percent_of_the_mean_size": 5.9, "mean_absolute_difference_in_changes_between_members_as_percent_of_their_mean_size": 4.4}, "PBEsol against r²SCAN": {"on_each_member's_sign": {"agree": 2, "disagree": 0}, "on_each_pair's_order": {"agree": 1, "disagree": 0}, "mean_difference": -0.03, "mean_absolute_difference_as_percent_of_the_mean_size": 5.9, "mean_absolute_difference_in_changes_between_members_as_percent_of_their_mean_size": 0.0}}}, {"quantity": "C 1s binding energy from the clean face's vacuum level, in eV", "methods_and_checks": ["Plane-wave PAW DFT in VASP 6.6.1, as the difference of total energies with and without a core hole, corrected on a surface for the hole's periodic images. Each functional takes the same structure, which r²SCAN+rVV10 in our DFT code relaxed, mostly from a learned potential's proposal. Each element's binding energies are tied to one measured line, so the functionals' agreement on their size shows little, and it's their changes between members that test them. The runs have a frozen core, and on our test molecules r²SCAN's 2p shifts of Al, Si, P and S were on average 6 to 7% larger than all-electron PySCF's, by up to 0.6 eV, and some metals' were off by as large a share or more. A small shift whose initial- and final-state parts nearly cancel can be off by a larger one. A member with unlike atoms of an element gives the sort that its note names. Unless the quantity names an element, that atom can be of another element from one member to the next, as the one that binds comes first. Outside metals each face has its own zero, its vacuum level, so a change of binding energy between faces includes that of their potentials, and spectra wouldn't show it as it stands. Members can differ in their site and coverage, and their own records have the known errors."], "members": [{"member": "α-cristobalite SiO₂(101) with 4.9 single silanols per nm²", "note": "1s of C in Zr(NEtMe)4 (which has no bond to the surface), bonded to 3 H and N; its own record has a doubt; its sort is unchecked against measurements", "r²SCAN": 290.87, "HSE06": 290.88, "PBEsol": 290.82}, {"member": "amorphous SiO₂ with 4.1 OH per nm²", "note": "1s of C in Zr(NEtMe)4 (which has no bond to the surface), bonded to 2 H, N and C; its own record has a doubt; its sort is unchecked against measurements", "r²SCAN": 290.92, "HSE06": 290.96, "PBEsol": 290.87}]}, {"quantity": "shift from free Zr(NEtMe)4's C bonded to 3 H and N, in eV", "methods_and_checks": ["Plane-wave PAW DFT in VASP 6.6.1, as the difference of total energies with and without a core hole, corrected on a surface for the hole's periodic images. Each functional takes the same structure, which r²SCAN+rVV10 in our DFT code relaxed, mostly from a learned potential's proposal. Each element's binding energies are tied to one measured line, so the functionals' agreement on their size shows little, and it's their changes between members that test them. The runs have a frozen core, and on our test molecules r²SCAN's 2p shifts of Al, Si, P and S were on average 6 to 7% larger than all-electron PySCF's, by up to 0.6 eV, and some metals' were off by as large a share or more. A small shift whose initial- and final-state parts nearly cancel can be off by a larger one. A member with unlike atoms of an element gives the sort that its note names. Unless the quantity names an element, that atom can be of another element from one member to the next, as the one that binds comes first. Outside metals each face has its own zero, its vacuum level, so a change of binding energy between faces includes that of their potentials, and spectra wouldn't show it as it stands. Members can differ in their site and coverage, and their own records have the known errors."], "members": [{"member": "α-cristobalite SiO₂(101) with 4.9 single silanols per nm²", "note": "1s of C in Zr(NEtMe)4 (which has no bond to the surface), bonded to 3 H and N; counted from free Zr(NEtMe)4's C bonded to 3 H and N (the mean of 4 such atoms, at 290.77 eV in r²SCAN, which lie from 290.72 to 290.89); its own record has a doubt; its sort is unchecked against measurements", "r²SCAN": 0.1, "HSE06": 0.08, "PBEsol": 0.07}, {"member": "amorphous SiO₂ with 4.1 OH per nm²", "note": "1s of C in Zr(NEtMe)4 (which has no bond to the surface), bonded to 3 H and N; counted from free Zr(NEtMe)4's C bonded to 3 H and N (the mean of 4 such atoms, at 290.77 eV in r²SCAN, which lie from 290.72 to 290.89); its own record has a doubt; its sort is unchecked against measurements", "r²SCAN": 0.26, "HSE06": 0.26, "PBEsol": 0.22}], "agreement": {"margin": 0.1, "all methods": {"on_each_member's_sign": {"agree": 1, "disagree": 0, "too_close_to_tell": 1}, "on_each_pair's_order": {"agree": 1, "disagree": 0}}, "HSE06 against r²SCAN": {"on_each_member's_sign": {"agree": 1, "disagree": 0, "too_close_to_tell": 1}, "on_each_pair's_order": {"agree": 1, "disagree": 0}, "mean_difference": -0.01, "mean_absolute_difference_as_percent_of_the_mean_size": 5.6, "mean_absolute_difference_in_changes_between_members_as_percent_of_their_mean_size": 12.5}, "PBEsol against r²SCAN": {"on_each_member's_sign": {"agree": 1, "disagree": 0, "too_close_to_tell": 1}, "on_each_pair's_order": {"agree": 1, "disagree": 0}, "mean_difference": -0.035, "mean_absolute_difference_as_percent_of_the_mean_size": 19.4, "mean_absolute_difference_in_changes_between_members_as_percent_of_their_mean_size": 6.3}}}, {"quantity": "shift from free Zr(NEtMe)4's C bonded to 2 H, N and C, in eV", "methods_and_checks": ["Plane-wave PAW DFT in VASP 6.6.1, as the difference of total energies with and without a core hole, corrected on a surface for the hole's periodic images. Each functional takes the same structure, which r²SCAN+rVV10 in our DFT code relaxed, mostly from a learned potential's proposal. Each element's binding energies are tied to one measured line, so the functionals' agreement on their size shows little, and it's their changes between members that test them. The runs have a frozen core, and on our test molecules r²SCAN's 2p shifts of Al, Si, P and S were on average 6 to 7% larger than all-electron PySCF's, by up to 0.6 eV, and some metals' were off by as large a share or more. A small shift whose initial- and final-state parts nearly cancel can be off by a larger one. A member with unlike atoms of an element gives the sort that its note names. Unless the quantity names an element, that atom can be of another element from one member to the next, as the one that binds comes first. Outside metals each face has its own zero, its vacuum level, so a change of binding energy between faces includes that of their potentials, and spectra wouldn't show it as it stands. Members can differ in their site and coverage, and their own records have the known errors."], "members": [{"member": "α-cristobalite SiO₂(101) with 4.9 single silanols per nm²", "note": "1s of C in Zr(NEtMe)4 (which has no bond to the surface), bonded to 2 H, N and C; counted from free Zr(NEtMe)4's C bonded to 2 H, N and C; its own record has a doubt; its sort is unchecked against measurements", "r²SCAN": 0.17, "HSE06": 0.16, "PBEsol": 0.14}, {"member": "amorphous SiO₂ with 4.1 OH per nm²", "note": "1s of C in Zr(NEtMe)4 (which has no bond to the surface), bonded to 2 H, N and C; counted from free Zr(NEtMe)4's C bonded to 2 H, N and C; its own record has a doubt; its sort is unchecked against measurements", "r²SCAN": 0.14, "HSE06": 0.14, "PBEsol": 0.08}], "agreement": {"margin": 0.1, "all methods": {"on_each_member's_sign": {"agree": 1, "disagree": 0, "too_close_to_tell": 1}, "on_each_pair's_order": {"agree": 0, "disagree": 0, "too_close_to_tell": 1}}, "HSE06 against r²SCAN": {"on_each_member's_sign": {"agree": 2, "disagree": 0}, "on_each_pair's_order": {"agree": 0, "disagree": 0, "too_close_to_tell": 1}, "mean_difference": -0.005, "mean_absolute_difference_as_percent_of_the_mean_size": 3.2, "mean_absolute_difference_in_changes_between_members_as_percent_of_their_mean_size": null}, "PBEsol against r²SCAN": {"on_each_member's_sign": {"agree": 1, "disagree": 0, "too_close_to_tell": 1}, "on_each_pair's_order": {"agree": 0, "disagree": 0, "too_close_to_tell": 1}, "mean_difference": -0.045, "mean_absolute_difference_as_percent_of_the_mean_size": 29.0, "mean_absolute_difference_in_changes_between_members_as_percent_of_their_mean_size": null}}}, {"quantity": "shift from free Zr(NEtMe)4's C bonded to 3 H and C, in eV", "methods_and_checks": ["Plane-wave PAW DFT in VASP 6.6.1, as the difference of total energies with and without a core hole, corrected on a surface for the hole's periodic images. Each functional takes the same structure, which r²SCAN+rVV10 in our DFT code relaxed, mostly from a learned potential's proposal. Each element's binding energies are tied to one measured line, so the functionals' agreement on their size shows little, and it's their changes between members that test them. The runs have a frozen core, and on our test molecules r²SCAN's 2p shifts of Al, Si, P and S were on average 6 to 7% larger than all-electron PySCF's, by up to 0.6 eV, and some metals' were off by as large a share or more. A small shift whose initial- and final-state parts nearly cancel can be off by a larger one. A member with unlike atoms of an element gives the sort that its note names. Unless the quantity names an element, that atom can be of another element from one member to the next, as the one that binds comes first. Outside metals each face has its own zero, its vacuum level, so a change of binding energy between faces includes that of their potentials, and spectra wouldn't show it as it stands. Members can differ in their site and coverage, and their own records have the known errors."], "members": [{"member": "α-cristobalite SiO₂(101) with 4.9 single silanols per nm²", "note": "1s of C in Zr(NEtMe)4 (which has no bond to the surface), bonded to 3 H and C; the mean of 3 at -0.18 and 1 at 0.39 in r²SCAN; counted from free Zr(NEtMe)4's C bonded to 3 H and C; its own record has a doubt; its sort is unchecked against measurements", "r²SCAN": -0.04, "HSE06": -0.03, "PBEsol": -0.1}, {"member": "amorphous SiO₂ with 4.1 OH per nm²", "note": "1s of C in Zr(NEtMe)4 (which has no bond to the surface), bonded to 3 H and C; the mean of 2 at 0.02 and 2 at 0.53 in r²SCAN; counted from free Zr(NEtMe)4's C bonded to 3 H and C; its own record has a doubt; its sort is unchecked against measurements", "r²SCAN": 0.28, "HSE06": 0.29, "PBEsol": 0.27}], "agreement": {"margin": 0.1, "all methods": {"on_each_member's_sign": {"agree": 1, "disagree": 0, "too_close_to_tell": 1}, "on_each_pair's_order": {"agree": 1, "disagree": 0}}, "HSE06 against r²SCAN": {"on_each_member's_sign": {"agree": 1, "disagree": 0, "too_close_to_tell": 1}, "on_each_pair's_order": {"agree": 1, "disagree": 0}, "mean_difference": 0.01, "mean_absolute_difference_as_percent_of_the_mean_size": 6.2, "mean_absolute_difference_in_changes_between_members_as_percent_of_their_mean_size": 0.0}, "PBEsol against r²SCAN": {"on_each_member's_sign": {"agree": 1, "disagree": 0, "too_close_to_tell": 1}, "on_each_pair's_order": {"agree": 1, "disagree": 0}, "mean_difference": -0.035, "mean_absolute_difference_as_percent_of_the_mean_size": 21.9, "mean_absolute_difference_in_changes_between_members_as_percent_of_their_mean_size": 15.6}}}]}